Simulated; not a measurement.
{"formula": "Ba3Pd3Zn", "space_group": "Cmcm", "property": "Bader charges", "method": {"name": "r²SCAN, with Bader's analysis of the density", "program": "our DFT code", "known_error": "In our tests on over 100 crystals, our DFT code's and VASP's mean charges of an element differed by 0.01 e in the median, and by about 0.3 e at most, in perchlorates, where our DFT code's match a calculation with all the electrons."}, "notes": ["Sites are numbered by element in the order of the structure's list, and are given only where an element's atoms differ by 0.05 e or more.", "A Bader charge is not an oxidation state: in a salt it's usually smaller, and in an alloy it also counts how the atoms share the space.", "Our own script averages the atoms' charges, and gives any maximum of the density on a bond between two like atoms of a non-metal or metalloid to those atoms.", "Electrons between the atoms, as in an electride, count as an atom's unless the density has a maximum there."], "values": {"mean_charges_e": {"Ba": 1.11, "Pd": -1.09, "Zn": -0.08}, "charges_of_unlike_sites_e": {"Pd1": -1.27, "Pd2": -0.99}, "mean_basin_volumes_Å3": {"Ba": 29.0, "Pd": 28.8, "Zn": 21.8}}, "structure": {"cell": {"a": 4.47, "b": 11.625, "c": 15.01}, "sites": [["Ba", "4c", 0, 0.0077, 0.25], ["Ba", "8f", 0, 0.2817, 0.1048], ["Pd", "4c", 0, 0.6996, 0.25], ["Pd", "8f", 0, 0.4342, 0.5791], ["Zn", "4a", 0, 0, 0]], "relaxed_in": "r²SCAN", "starting_structure": "a guess, made by putting other elements into another crystal's structure, and relaxing or resizing it with learned potentials"}, "ground_state": {"method": "r²SCAN", "program": "our DFT code", "energy_above_hull_meV_per_atom": 30, "magnetic_order": "none"}, "notes_on_the_results": {"notes": ["The remaining notes are on the crystal's structure and ground state.", "Another structure of this formula, one from Alexandria in space group C2/m, lies 8 meV per atom below the crystal."]}, "run_times": {"this_property": ["Our DFT code, r²SCAN single point with Bader charges (14 atoms, 288 k-points): 13 s on 16 vCPUs (AMD EPYC)."]}}